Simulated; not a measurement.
{"formula": "PrSc3(BO3)4", "space_group": "C2/c", "property": "lattice thermal conductivity", "of": {"temperature_K": 600}, "method": {"name": "the phonons' Boltzmann equation with three-phonon, four-phonon and isotope scattering, and wave-like tunnelling between branches, on forces from r²SCAN", "program": "Our DFT code, phono3py 4.13 and FourPhonon 1.3, with our own scripts for the force constants", "known_error": "In our test of r²SCAN near 300 K on 7 crystals with such strongly damped phonons, it was typically a factor of 1.4 from the measured value, and mostly too low."}, "notes": ["The conductivity is a mean over directions, for the perfect lattice as it is at 0 K, whether or not that survives to this temperature.", "The force constants were fitted to the forces in 70 randomly displaced supercells, with Born charges found by perturbation theory in our DFT code with r²SCAN.", "The strongest bonds set the cubic forces' share, which says little of a loosely held atom.", "The carriers' medians are weighted by the heat that each mode carries, and that of the free path needn't be the product of the other two. These medians follow whichever modes still carry the heat, so more scattering can raise them.", "Branches are counted from the lowest at each wavevector.", "The phonons' mesh has 150 wavevectors, and a listed mode's share of the heat is that of all its equivalent wavevectors together. The modes nearest Γ also stand for the longer waves that the mesh misses, so their shares, and those of the lowest frequencies, depend on the mesh. The four-phonon rates are sampled at random, so the lifetime and share of a mode that is scattered mostly that way can be far off.", "Tunnelling between branches is in the conductivity, and is left out of the shares of the heat and of the medians.", "The 4f levels of Pr, which scatter phonons and hold heat in a real crystal, are left out.", "An element's sites are numbered in the order in which the structure lists them.", "Wavevectors q are in the reciprocal axes of the conventional cell.", "Our tests of these vibrations against measurement had no crystal with a partly filled 4f shell in the core.", "The remaining notes are on the crystal's structure and ground state.", "Pr is calculated as trivalent, with its 4f electrons held in the core, so their moment and levels are left out. Its PAW file is pslibrary's, regenerated with an added f projector that was set by agreement with VASP.", "Pr's filled 4f level can really lie above the anions' bands, and narrow the gap greatly.", "The gap in r²SCAN is usually too narrow, unless a real 4f level lies inside it."], "caution": "Some of these results are doubtful; see the notes after them.", "structure": {"cell": {"a": 7.723, "b": 9.862, "c": 12.039, "beta": 105.2}, "sites": [["Pr", "4e", 0, 0.0347, 0.25], ["Sc", "4e", 0, 0.5745, 0.25], ["Sc", "8f", 0.0479, 0.2503, 0.5251], ["B", "8f", 0.2018, 0.3042, 0.2261], ["B", "8f", 0.2456, 0.0246, 1.0001], ["O", "8f", 0.069, 0.2364, 0.1483], ["O", "8f", 0.0982, 0.0903, 0.9323], ["O", "8f", 0.1117, 0.4051, 0.9317], ["O", "8f", 0.1617, 0.2716, 0.7053], ["O", "8f", 0.2026, 0.4422, 0.2402], ["O", "8f", 0.2468, 0.1151, 0.4949]], "relaxed_in": "r²SCAN", "starting_structure": "a measured one from the Crystallography Open Database"}, "values": {"conductivity_W_per_m_K": 2.0, "conductivity_by_axis_W_per_m_K": {"a": 2.0, "b": 2.4, "c": 1.6}, "principal_conductivities_W_per_m_K": [1.6, 2.1, 2.4], "isotopically_pure_conductivity_W_per_m_K": 2.1, "conductivity_in_100_nm_grains_W_per_m_K": 2.0, "conductivity_by_axis_within_one_100_nm_grain_W_per_m_K": {"a": 1.9, "b": 2.3, "c": 1.6}, "frequency_below_which_heat_is_carried_in_100_nm_grains_cm-1": {"50%": 107, "90%": 397}, "percent_of_heat_by_the_lowest_three_branches_in_100_nm_grains": 30, "lattice_thermal_diffusivity_mm2_per_s": 0.64, "isochoric_heat_capacity_MJ_per_m3_K": 3.18, "heat_carriers": {"median_free_path_nm": 2.4, "median_speed_km_per_s": 2.3, "median_lifetime_ps": 1.1, "percent_of_heat_capacity_that_carries_half_the_heat": 2.7}, "frequency_below_which_heat_is_carried_cm-1": {"50%": 100, "90%": 377}, "percent_of_heat_by_frequency_cm-1": {"0 to 100": 50, "100 to 200": 25, "200 to 300": 12, "300 to 400": 4, "400 to 500": 4, "500 to 600": 0, "600 to 700": 0, "over 700": 5}, "percent_of_heat_by_branch": {"1": 13, "2": 15, "3": 5, "4": 6, "5": 4, "6": 5, "7 to 120": 52}, "modes_that_carry_the_most_heat": [{"branch": 2, "at": "q = (0, 1/5, 0)", "equivalent_wavevectors": 2, "frequency_cm-1": 33, "speed_km_per_s": 4.6, "lifetime_ps": 9.9, "percent_of_heat": 3.3}, {"branch": 4, "at": "q = (0, 1/5, 0)", "equivalent_wavevectors": 2, "frequency_cm-1": 58, "speed_km_per_s": 7.2, "lifetime_ps": 3.1, "percent_of_heat": 2.5}, {"branch": 1, "at": "q = (0, 1/5, 0)", "equivalent_wavevectors": 2, "frequency_cm-1": 21, "speed_km_per_s": 3.0, "lifetime_ps": 14, "percent_of_heat": 2.1}, {"branch": 2, "at": "q = (1/5, 1/5, 0)", "equivalent_wavevectors": 4, "frequency_cm-1": 44, "speed_km_per_s": 3.6, "lifetime_ps": 4.2, "percent_of_heat": 2.0}, {"branch": 1, "at": "q = (0, 1/5, 1/3)", "equivalent_wavevectors": 4, "frequency_cm-1": 44, "speed_km_per_s": 3.4, "lifetime_ps": 3.9, "percent_of_heat": 1.8}, {"branch": 2, "at": "q = (1/5, 0, 0)", "equivalent_wavevectors": 2, "frequency_cm-1": 41, "speed_km_per_s": 3.9, "lifetime_ps": 4.8, "percent_of_heat": 1.7}, {"branch": 2, "at": "q = (1/5, 0, −1/3)", "equivalent_wavevectors": 2, "frequency_cm-1": 41, "speed_km_per_s": 3.8, "lifetime_ps": 4.5, "percent_of_heat": 1.6}, {"branch": 1, "at": "q = (1/5, 0, −1/3)", "equivalent_wavevectors": 2, "frequency_cm-1": 35, "speed_km_per_s": 3.2, "lifetime_ps": 6.3, "percent_of_heat": 1.5}], "heat_capacity_weighted_anharmonic_linewidth_percent_of_frequency": 4.3, "cubic_forces_at_classical_thermal_displacements_percent_of_harmonic": 19, "four_phonon_percent_of_heat_carrying_phonons_scattering": 29, "tunnelling_percent_of_conductivity": 47}, "ground_state": {"method": "r²SCAN", "program": "our DFT code", "energy_above_hull_meV_per_atom": 0, "magnetic_order_without_4f_moments": "none"}, "notes_on_the_results": {"notes": ["The direction of the lowest principal value lies 15° from c.", "The conductivity would be 28% higher without four-phonon scattering, and 1% lower in the relaxation-time approximation.", "Our own correction for the longest sound waves, which phono3py's mesh samples poorly, gives 6% of the conductivity.", "The grains' walls are taken to scatter every phonon. The conductivity in grains includes 0.97 W/(m K) of tunnelling, which was calculated again with the walls' scattering added to the modes' widths. The values by axis within one grain include tunnelling.", "Tunnelling isn't calculated again for the mean values without four-phonon scattering and with one isotope of each element, but is held at 0.97 W/(m K).", "By the fitted force constants, the lowest optical mode at Γ is 47 cm⁻¹, with 46% of its kinetic energy on O (12% on O4), 31% on Pr and 19% on Sc (18% on Sc2); and the lowest mode of the waves that double the cell, at q = (0, 0, 1/2), is 33 cm⁻¹, with 48% of its kinetic energy on Pr, 29% on O and 18% on Sc (11% on Sc2). Under 40 cm⁻¹ the fit can be off by tens of cm⁻¹, and can hide a weak instability. A mode can be low because its atoms are heavy, so these shares needn't show which atom is held most loosely.", "At 600 K its phonons are strongly damped. Heat then also shifts their frequencies, which is left out, and can change the value by a third or more.", "A separate calculation of its harmonic spectrum, by frozen waves, found no imaginary mode at its own wavevectors."]}, "run_times": {"this_property": ["Drawing of randomly displaced supercells: 5 s on 4 vCPUs (AMD EPYC).", "Our DFT code, r²SCAN single point, 74 runs: from 8 s (160 atoms, 2 k-points) to 62 s (200 atoms, 6 k-points) on 16 vCPUs, summing to 31 min.", "Our DFT code, r²SCAN DFPT permittivity and Born charges with their ground state (40 atoms, 24 k-points): 3.9 min on 16 vCPUs (Intel Xeon).", "phono3py and FourPhonon, phonon Boltzmann transport with three-phonon scattering and randomly sampled four-phonon processes, after a fit of force constants to given forces (40 atoms, 150 three-phonon q-points): 20 min on 16 vCPUs (Intel Xeon).", "Together these used 15 vCPU-hours."]}}